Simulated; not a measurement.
{"formula": "Y2CoAl8", "space_group": "P4/mmm", "property": "electric field gradients and quadrupole couplings", "method": {"name": "r²SCAN", "program": "dft", "known_error": "In our tests on 74 crystals, 83 quadrupole couplings of various elements lay typically 10% from the measured ones, and within 25% four times in five, though small ones can be far off."}, "notes": ["The gradients are for atoms at rest. Vzz is the tensor's principal value of largest size. A coupling is the size of eQVzz/h, for the isotope's tabulated quadrupole moment Q (Stone, IAEA, INDC(NDS)-0833, 2021). A site's number counts its element's sites in the structure's order.", "The remaining notes are on the crystal's structure and ground state.", "r²SCAN puts the magnetic metals Cr, Fe and Co too low in energy beside many of their compounds, so one that has been made can seem unstable, most of all where that element is among its competing phases."], "caution": "Some of these results are doubtful; see the notes after them.", "values": {"sites": {"Y": {"Vzz_1e21_V_per_m2": null}, "Co": {"Vzz_1e21_V_per_m2": null}, "Al1": {"Vzz_1e21_V_per_m2": 2.12, "asymmetry": 0.28, "Vzz_axis": "at right angles to c", "isotope": "27Al", "quadrupole_coupling_size_MHz": 7.53, "highest_NQR_line_MHz": 2.23}, "Al2": {"Vzz_1e21_V_per_m2": 1.88, "asymmetry": 0.0, "Vzz_axis": "along c", "isotope": "27Al", "quadrupole_coupling_size_MHz": 6.66, "highest_NQR_line_MHz": 2.0}, "Al3": {"Vzz_1e21_V_per_m2": 4.13, "asymmetry": 0.42, "Vzz_axis": "at right angles to c", "isotope": "27Al", "quadrupole_coupling_size_MHz": 14.6, "highest_NQR_line_MHz": 4.25}}}, "structure": {"cell": {"a": 4.201, "c": 11.095}, "sites": [["Y", "2g", 0, 0, 0.3066], ["Co", "1a", 0, 0, 0], ["Al", "2e", 0, 0.5, 0.5], ["Al", "2h", 0.5, 0.5, 0.3051], ["Al", "4i", 0, 0.5, 0.1155]], "relaxed_in": "r²SCAN", "starting_structure": "a calculated one from the Alexandria database"}, "ground_state": {"method": "r²SCAN", "program": "dft", "energy_above_hull_meV_per_atom": 19, "magnetic_order": "none"}, "notes_on_the_results": {"notes": ["In 10²¹ V/m², Vzz comes out as +0.1 (asymmetry 0.00) at Y and −0.02 (asymmetry 0.00) at Co. That isn't given as a value, since it changes much with the k-points.", "By Löwdin's projections, Al1's p orbital along the axis of Vzz holds 0.61 electrons, and the two across it 0.74 each on average; Al2's p orbital along the axis of Vzz holds 0.65 electrons, and the two across it 0.75 each on average; Al3's p orbital along the axis of Vzz holds 0.57 electrons, and the two across it 0.79 each on average. These counts move charge from anions to cations, so they compare only between sites with like neighbours, and to about 0.03 electron. In our tests such counts followed large changes of a gradient, but not always those of about 10%."]}, "run_times": {"this_property": ["r²SCAN single point with electric field gradients (11 atoms, 968 k-points): 8 s on 16 vCPUs (AMD EPYC).", "r²SCAN single point with electric field gradients (11 atoms, 432 k-points): 19 s on 4 vCPUs (AMD EPYC).", "r²SCAN single point (11 atoms, 432 k-points): 19 s on 4 vCPUs (AMD EPYC).", "Together these used 4.7 vCPU-minutes."]}}